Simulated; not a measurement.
{"step": "Co(iPr-dad)2* → Co(CH3CH(CH3)NCHCNCH(CH3)CH3)(iPr-dad)* + H*", "covered_by": "CH3*, 6 in the cell, or 4.0 a nm²", "abbreviations": {"iPr-dad": "1,4-diisopropyl-1,4-diazabutadiene, C8H16N2"}, "face": "CoSi₂(111)", "about": "Part of a network of reactions for the thermal atomic layer deposition of CoSi2 on itself. The slab was cut from the crystal at rev-vdW-DF2's lattice (a = 5.349 Å), and is 10.7 Å thick, with its lowest 50% of atoms held and Si outermost. In rev-vdW-DF2 it had the lowest surface energy of 18 endings of 9 low-index faces that aren't polar, each in its smallest cell, at chemical potentials midway between those of the film's equilibria with its two neighbouring solids. In rev-vdW-DF2's tests of this slab with Cl, CO and an adatom, a finer k-mesh than the energies' moved an energy of adsorption by up to 0.02 eV (1.6%), a wider cell (where the site was the same) by 0.01 eV (1.2%), and more held layers by 0.09 eV (7.5%), where the percentages are of those energies' mean size.", "method": "Plane-wave PAW DFT in our DFT code. rev-vdW-DF2 made the structures and vibrations, from starts that learned potentials proposed, and r²SCAN+rVV10, optB88-vdW and RPBE are single points on those structures. optB88-vdW is close kin to rev-vdW-DF2, so their agreement shows little. RPBE has no dispersion, so it binds large fragments too weakly, to the slab and to each other. A star marks what is adsorbed. Energies are electronic, with no zero-point energy unless they say so. PET-MAD ran with D3 dispersion. The slab is Co48Si96, with its lowest 72 atoms held, in a cell of 1.49 nm² by 32.5 Å, with a dipole correction. Its k-mesh is 2×2 shifted for structures and 3×3 shifted for energies, which are extrapolated from a Gaussian smearing of 0.2 eV. Each energy had a search for lower electronic states. rev-vdW-DF2's also tested for a magnet, and the other methods have spin only where it found one. In a bond or a structure the slab's atoms are marked (s) and the layer's (l), and z is from the slab's highest atom under the layer alone. Atoms count as bonded within 1.22 times the sum of their covalent radii plus 0.1 Å, and hollows of different stacking aren't told apart. Wavenumbers are with the slab held still, so by the reduced mass the stretch of a bond to one of its atoms is too low, by up to about half where that atom is much the lighter. The layer is held still too, so the stretch of a heavy atom's bond to one of its light atoms can be several times too low. The layer's copies are spectators, and whatever the equation names is added to them. Every structure has that same count, which stay whole on the slab but are arranged anew, and its energy is taken against the layer alone, as its own search arranged it, which needn't be the lowest way. What is added can squeeze the spectators into the rest of a small cell, which can cost more than on a wide face at this coverage. Only a metal atom that is added, bare or in a complex, may bond to spectators, and not if one of its ligands is their like. Any other bond to one counts as another species, and so as another step. Whether such a layer would form, or last at a process's temperature, isn't tested here. Each reactant and product is at its lowest found, in a cell of its own with the whole layer. But Co(iPr-dad)2* was sought by landing the free molecule, so a lower form may lie behind a barrier. A path may pass through such a form, and the values still count from the given one.", "the_layer_alone_in_rev-vdW-DF2": {"copies_by_their_bonds": {"C to 1 Si": 6}}, "search": "The learned potential PET-MAD began 18 scans and 40 guesses with the bonds half made, tried tops in 112 further arrangements of the spectators, and refined the lowest. DFT tried 2 of its lowest paths, and a lower one may exist. Moves between sites, of the spectators too, are taken to be faster than the step.", "known_errors": ["Against 15 barriers of small molecules on Ru, Rh, Ir and NiAl, derived from measurements (three are those of functionals that match molecular beams, one of them RPBE), the mean absolute error was 0.41 eV (46% of the mean size) in rev-vdW-DF2, 0.50 (55%) in r²SCAN+rVV10, 0.35 (39%) in optB88-vdW and 0.16 (18%) in RPBE. On average rev-vdW-DF2 put the 7 from the gas 0.56 eV (77%) too low, the 5 splittings on the surface 0.29 eV (31%) too low and the 3 recombinations 0.28 eV (22%) too high. In rev-vdW-DF2, 29 differences between them of over 0.2 eV (0.87 on average) were 58% off, and 86% had the right sign. So rev-vdW-DF2 missed our pass mark (0.2 eV and 25%, with differences under 50% off and 85% right in sign). RPBE met it. Trends between faces are barely tested. No measured case had a halogen, a precursor or a large ligand, or was on Mo or a silicide.", "In all 26 whole reactions that were checked against tabulated enthalpies (of metal halides, carbonyls and RuO₄), all four methods put the way from the gaseous precursor to the film too far uphill, by a mean 1.6 to 1.9 eV a molecule (47% to 57% of the mean size). Their spread doesn't show this error, and how it's shared among the steps is unknown.", "That check is of clean faces. Among spectators only two values were checked, water's binding among O on Ru and CO's barrier to burning among O on Rh (with 0.44 of a layer, against the measured 0.5), and the mean absolute error was 0.18 eV (20% of the mean size) in rev-vdW-DF2, 0.33 (37%) in r²SCAN+rVV10, 0.18 (21%) in optB88-vdW and 0.27 (30%) in RPBE. These are too few for a pass.", "A lower arrangement may exist. A fragment that is no step's reactant has seldom had such a start.", "Of 161 random states and tops on covered faces, a search twice as long from another seed found one lower by over 0.1 eV for 29 (18%), by 1.12 eV at most, and only a higher one for 25. It found one for 1 of the 2 that had none.", "In 14 random cases with no spin in the narrower cells, VASP's r²SCAN+rVV10 gave the saddles' heights over their two ends within 0.008 eV of this program's on average (1.0% of their mean size), and 0.04 eV at worst."], "outcome": "The top is a saddle that was converged on DFT's forces, with a negative curvature along its mode. DFT relaxations from its two sides gave the structures before and after it. Those could stop at 0.05 eV/Å, so either may be a shelf and no true minimum.", "top_above_the_reactants_eV": {"covered": {"rev-vdW-DF2": 0.82, "r²SCAN+rVV10": 1.32, "optB88-vdW": 0.77, "RPBE": 0.43, "range": "0.89 eV, 107% of their mean size (0.55 eV without RPBE)"}, "clean": {"rev-vdW-DF2": 0.79, "r²SCAN+rVV10": 0.85, "optB88-vdW": 0.92, "RPBE": 0.95}}, "top_above_the_free_molecule_eV": {"covered": {"rev-vdW-DF2": -0.34, "r²SCAN+rVV10": -0.24, "optB88-vdW": -0.53, "RPBE": 2.11, "range": "2.64 eV, 328% of their mean size (0.29 eV without RPBE)", "signs": "differ, but only by RPBE's"}, "clean": {"rev-vdW-DF2": -0.71, "r²SCAN+rVV10": -0.59, "optB88-vdW": -0.78, "RPBE": 1.35}}, "rise_of_the_top_from_the_clean_face_eV": {"rev-vdW-DF2": 0.37, "r²SCAN+rVV10": 0.35, "optB88-vdW": 0.25, "RPBE": 0.76, "range": "0.51 eV, 118% of their mean size (0.12 eV without RPBE)", "signs": "agree"}, "rates": {"about": "By transition-state theory, at kT/h over the highest in free energy of the top and the two sides, with no tunnelling, diffusion or count of equivalent paths. Where two fragments meet, a constant is per site, and is to be multiplied by both coverages. The adsorbate's atoms vibrate harmonically on a rigid slab, with imaginary modes and those under 50 cm⁻¹ raised to that, which understates the entropy of what is loosely bound. They leave out the layer's own vibrations and the entropy of its arrangements. The products apart have no energy here, so no rise to them is counted.", "°C": [200, 300, 400], "forward": {"rev-vdW-DF2_zero_point_change_to_the_top_eV": -0.19, "rev-vdW-DF2_prefactor_over_the_top_at_300_°C_per_s": "1.3e+13", "log10_rate_constant_per_s": {"rev-vdW-DF2": [6.3, 7.6, 8.5], "r²SCAN+rVV10": [1.0, 3.2, 4.8], "optB88-vdW": [6.8, 8.0, 8.8], "RPBE": [10.5, 11.0, 11.4], "range": [9.5, 7.8, 6.6], "range_without_RPBE": [5.8, 4.8, 4.0]}}, "from_the_gas": {"about": "Of an ideal gas that is trapped at every collision, and then either leaves or takes this step, on 15 sites a nm². It assumes a free way to where the path begins, which may be a ready hole in the layer, so the real chance may be orders of magnitude lower.", "collisions_per_site_and_s_at_10_Pa": [4400.0, 4000.0, 3700.0], "log10_chance_per_collision_if_the_way_in_is_free": {"rev-vdW-DF2": [-3.3, -4.0, -4.5], "r²SCAN+rVV10": [-4.4, -4.9, -5.2], "optB88-vdW": [-1.4, -2.4, -3.1], "RPBE": [-29.4, -25.6, -22.9], "range": [28.0, 23.2, 19.8], "range_without_RPBE": [3.0, 2.5, 2.1]}}}, "in_rev-vdW-DF2": {"apart": {"Co(iPr-dad)2*": "C to 1 Si"}, "along_the_path": {"before": {"eV_against_the_top_on_the_structures_mesh": -0.62, "parting_C41–H42_Å": 1.11, "bonded": "C to 1 Si"}, "top": {"eV_against_the_top_on_the_structures_mesh": 0.0, "parting_C41–H42_Å": 1.51, "bonded": "C to 1 Si; H to 1 Co"}, "after": {"eV_against_the_top_on_the_structures_mesh": -0.78, "parting_C41–H42_Å": 3.18, "bonded": "C to 1 Si; H to 1 Co and 1 Si"}}, "at_the_top": {"bonds_to_the_slab_Å": {"C41–Si(s)": [1.96], "H42–Co(s)": [1.69]}, "own_bonds_Å": {"C2–C6": 1.53, "C6–C8": 1.53, "Co1–N12": 1.85, "C6–N12": 1.47, "N12–C13": 1.34, "C13–C15": 1.4, "Co1–N17": 1.84, "C15–N17": 1.34, "N17–C18": 1.47, "C18–C20": 1.53, "C18–C24": 1.53, "C28–C32": 1.53, "C32–C34": 1.53, "Co1–N38": 1.87, "C32–N38": 1.48, "N38–C39": 1.3, "C39–C41": 1.46, "Co1–N43": 1.88, "C41–N43": 1.36, "N43–C44": 1.47, "C44–C46": 1.53, "C44–C50": 1.53}, "bader_charge_e": -0.44, "bader_charges_e": {"Co1": 0.95, "C2": 0.03, "C6": 0.35, "C8": 0.02, "N12": -1.04, "C13": 0.45, "C15": 0.43, "N17": -1.03, "C18": 0.35, "C20": 0.02, "C24": 0.03, "C28": 0.02, "C32": 0.33, "C34": 0.01, "N38": -1.1, "C39": 0.54, "C41": -0.13, "N43": -1.04, "C44": 0.35, "C46": 0.01, "C50": 0.01}, "work_function_eV": {"the_layer_alone": 4.39, "with_it": 3.52}, "moment_of_the_cell_μB": 0.13, "wavenumbers_cm-1": "829i 33 37 39 55 59 63 69 70 80 89 97 105 117 125 138 148 152 160 179 206 221 223 226 230 235 239 251 255 262 267 271 289 295 307 348 374 393 402 408 416 442 458 466 489 505 518 531 580 599 614 633 684 692 720 723 802 804 823 830 850 861 891 901 903 904 912 922 922 924 929 948 979 1020 1029 1064 1079 1085 1093 1100 1104 1107 1117 1125 1139 1151 1153 1155 1157 1207 1251 1262 1268 1282 1304 1311 1314 1320 1325 1332 1341 1342 1344 1345 1353 1362 1363 1364 1382 1417 1420 1424 1426 1431 1431 1432 1433 1434 1440 1442 1444 1446 1450 1452 1454 1456 1458 1516 2850 2925 2926 2931 2938 2938 2939 2941 2945 2947 2964 2973 2986 2991 3001 3002 3003 3007 3009 3010 3012 3012 3016 3018 3022 3024 3024 3031 3036 3074 3094", "to_the_nearest_spectators_Å": ["H53–H(l) 2.09", "H29–H(l) 2.52", "H29–H(l) 2.65"], "structure_Å": "Co1 0.00 0.00 4.58; C2 0.39 3.77 6.01; H3 0.68 4.74 5.57; H4 0.67 3.78 7.07; H5 -0.71 3.68 5.95; C6 1.08 2.62 5.26; H7 0.79 2.67 4.20; C8 2.61 2.75 5.33; H9 2.96 2.79 6.38; H10 2.94 3.68 4.83; H11 3.09 1.90 4.84; N12 0.62 1.31 5.73; C13 0.94 0.89 6.96; H14 1.45 1.52 7.69; C15 0.57 -0.44 7.19; H16 0.59 -0.93 8.17; N17 0.12 -1.06 6.08; C18 -0.61 -2.33 6.21; H19 -0.78 -2.67 5.18; C20 0.20 -3.40 6.95; H21 1.20 -3.51 6.51; H22 -0.32 -4.37 6.89; H23 0.32 -3.15 8.01; C24 -1.98 -2.10 6.86; H25 -2.56 -3.03 6.85; H26 -1.87 -1.76 7.90; H27 -2.54 -1.33 6.31; C28 -3.68 1.26 3.96; H29 -4.01 1.11 2.92; H30 -3.72 0.29 4.48; H31 -4.39 1.95 4.44; C32 -2.27 1.85 4.01; H33 -2.00 2.02 5.07; C34 -2.18 3.18 3.25; H35 -1.16 3.58 3.26; H36 -2.49 3.05 2.20; H37 -2.86 3.92 3.70; N38 -1.26 0.89 3.51; C39 -1.39 0.38 2.32; H40 -2.22 0.62 1.66; C41 -0.33 -0.54 1.91; H42 -1.00 -1.63 1.10; N43 0.35 -0.98 3.02; C44 1.44 -1.95 2.85; H45 1.77 -1.90 1.80; C46 0.94 -3.38 3.12; H47 1.66 -4.11 2.71; H48 -0.03 -3.57 2.63; H49 0.84 -3.56 4.19; C50 2.64 -1.64 3.74; H51 2.38 -1.75 4.80; H52 3.46 -2.35 3.51; H53 3.00 -0.62 3.58; Si(s) 0.12 -0.22 0.03; Co(s) -1.12 -2.21 -0.49; H(l) 3.83 0.83 2.32; H(l) -5.68 2.85 2.16; H(l) -6.55 0.74 2.25"}}, "notes": ["Co(iPr-dad)2* is bound differently on the clean face (no bond to the slab), so the two faces' values are of unlike states.", "In RPBE the reactant lies above the free molecule at this structure, so barriers and rates from that state mean little there."], "doubts": ["The barrier to getting through the layer from the gas has no estimate here, and may be what limits this step.", "Some of these results are doubtful; see the notes after them."], "notes_on_the_results": {"doubts": ["Co(iPr-dad)2*, with the layer, moves an atom of the slab by about 0.82 Å, so it doesn't simply lie on the face as that was cut."]}, "run_times": ["a search for a fragment's layers with the learned potential PET-MAD (224 atoms): 6,232 s on 16 vCPUs (AMD EPYC).", "anneals by molecular dynamics, and relaxations with a learned potential, and not DFT (168 atoms): 100 s on one shared H100.", "relaxations with a learned potential, and not DFT (168 atoms): 1 s on one shared H100.", "rev-vdW-DF2 relaxation of a slab in our DFT code, 5 runs (168 atoms): 196 to 982 s each on 16 vCPUs (AMD EPYC, Intel Xeon).", "rev-vdW-DF2 single point on a slab in our DFT code, with a search for lower electronic states, 3 runs (168 atoms): 81 to 915 s each on 16 vCPUs (AMD EPYC, Intel Xeon).", "a search for a fragment's poses with the learned potential PET-MAD (197 atoms): 2,518 s on 16 vCPUs (AMD EPYC).", "a search for a step's saddles with the learned potential PET-MAD, 2 runs (197 to 221 atoms): 3,200 to 5,645 s each on 16 vCPUs (AMD EPYC).", "a search for a fragment's poses among spectators with the learned potential PET-MAD (221 atoms): 2,044 s on 16 vCPUs (AMD EPYC).", "rev-vdW-DF2 search for a saddle and its ends in our DFT code, with the learned potential PET-MAD choosing the steps (221 atoms): 4,653 s on 16 vCPUs (AMD EPYC).", "r²SCAN+rVV10 single point on a slab in our DFT code, with a search for lower electronic states (168 atoms): 334 s on 16 vCPUs (AMD EPYC).", "optB88-vdW single point on a slab in our DFT code, with a search for lower electronic states (168 atoms): 110 s on 16 vCPUs (AMD EPYC).", "RPBE single point on a slab in our DFT code, with a search for lower electronic states (168 atoms): 176 s on 16 vCPUs (Intel Xeon).", "rev-vdW-DF2 single point on a slab in our DFT code, with a search for lower electronic states (221 atoms): 579 s on 32 vCPUs (Intel Xeon).", "r²SCAN+rVV10 single point on a slab in our DFT code, with a search for lower electronic states (221 atoms): 2,160 s on 32 vCPUs (Intel Xeon).", "optB88-vdW single point on a slab in our DFT code, with a search for lower electronic states (221 atoms): 897 s on 32 vCPUs (AMD EPYC).", "RPBE single point on a slab in our DFT code, with a search for lower electronic states (221 atoms): 527 s on 32 vCPUs (Intel Xeon).", "rev-vdW-DF2 force constants of an adsorbate by finite differences in our DFT code, 9 runs (221 atoms): 2,444 to 4,884 s each on 16 vCPUs (AMD EPYC, Intel Xeon)."]}